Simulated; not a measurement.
{"formula": "Mg2HgTe3", "space_group": "Cc", "property": "Seebeck coefficient against doping and temperature", "of": {"carriers": "electrons"}, "method": {"name": "Boltzmann equation at a constant relaxation time, on HSE06's bands with spin–orbit coupling, as our own script fitted them to its levels and r²SCAN's", "program": "The DFT code and BoltzTraP2 26.3.1", "known_error": "In our only tests with gaps over 1 eV in r²SCAN, on three oxides and TiCoSb, whose gaps reach 2.2 eV, it fell short of all 14 measured coefficients, typically by a third."}, "notes": ["BoltzTraP2 interpolated the bands from 293 k-points that symmetry leaves distinct, and misses further points near the edges by about 1 meV.", "Each mass is that of one parabolic band with as many electrons and the same conductivity or Seebeck coefficient.", "The values without an axis are for grains of all orientations side by side. In so low a symmetry the axes are the conductivity's principal ones, which are found anew at each doping and temperature.", "While one sign of carrier conducts, the coefficient depends on how the relaxation time changes with energy, and not on its length. The second set of values has scattering in proportion to the density of states, which in doped crystals missed measurements by more, nearly always falling short, and sometimes had the wrong sign.", "Doping only moves the Fermi level in the static crystal's bands, which is crude at 10²¹ per cm³. Phonon drag and polarons are left out, and whether the crystal can be so doped or so heated isn't calculated.", "The remaining notes are on the crystal's structure and ground state.", "The gap in r²SCAN+rVV10 is typically 20 to 30% too narrow, by our tests.", "With spin–orbit coupling a gap in r²SCAN+rVV10 is usually too narrow, so it needn't be nearer the real one than the gap without."], "caution": "Some of these results are doubtful; see the notes after them.", "structure": {"cell": {"a": 7.917, "b": 13.709, "c": 7.936, "beta": 109.59}, "sites": [["Mg", "4a", 0, 0.0827, 0], ["Mg", "4a", 0.0044, 0.2496, 0.5006], ["Hg", "4a", 0.0025, 0.4159, 0.9991], ["Te", "4a", 0.3739, 0.0854, 0.1207], ["Te", "4a", 0.3771, 0.253, 0.6286], ["Te", "4a", 0.3832, 0.4161, 0.128]], "relaxed_in": "r²SCAN+rVV10", "starting_structure": "a calculated one from the Alexandria database"}, "values": {"net_doping_per_cm3": [1e+18, 1e+19, 1e+20, 1e+21], "seebeck_coefficient_microvolt_per_K": {"300 K": [-260, -99, -28, null], "600 K": [-352, -170, -66, null], "900 K": [-417, -230, -110, null]}, "seebeck_coefficient_with_scattering_by_density_of_states_microvolt_per_K": {"300 K": [-208, -60, 4, null], "600 K": [-293, -114, 5, null], "900 K": [-346, -158, -10, null]}, "seebeck_coefficient_by_axis_microvolt_per_K": {"best conducting": {"300 K": [-260, -99, -31, null], "600 K": [-354, -173, -78, null], "900 K": [-425, -239, -130, null]}, "second": {"300 K": [-259, -98, -26, null], "600 K": [-351, -169, -61, null], "900 K": [-413, -224, -98, null]}, "third": {"300 K": [-259, -98, -26, null], "600 K": [-351, -168, -58, null], "900 K": [-413, -225, -95, null]}}, "conductivity_over_relaxation_time_1e18_per_ohm_m_s": {"300 K": [0.17, 1.5, 10, null], "600 K": [0.15, 1.4, 9.6, null], "900 K": [0.13, 1.2, 8.6, null]}, "conductivity_over_relaxation_time_by_axis_1e18_per_ohm_m_s": {"best conducting": {"300 K": [0.18, 1.7, 12, null], "600 K": [0.16, 1.6, 11, null], "900 K": [0.15, 1.4, 11, null]}, "second": {"300 K": [0.16, 1.5, 9.4, null], "600 K": [0.14, 1.3, 8.7, null], "900 K": [0.12, 1.2, 7.7, null]}, "third": {"300 K": [0.16, 1.4, 9.3, null], "600 K": [0.14, 1.3, 8.7, null], "900 K": [0.12, 1.2, 7.6, null]}}, "undoped_seebeck_coefficient_microvolt_per_K": {"900 K": -611}, "undoped_seebeck_coefficient_with_scattering_by_density_of_states_microvolt_per_K": {"900 K": -992}, "undoped_seebeck_coefficient_by_axis_microvolt_per_K": {"best conducting": {"900 K": -621}, "second": {"900 K": -585}, "third": {"900 K": -627}}, "undoped_conductivity_over_relaxation_time_1e18_per_ohm_m_s": {"900 K": 6.1e-05}, "undoped_conductivity_over_relaxation_time_by_axis_1e18_per_ohm_m_s": {"best conducting": {"900 K": 6.8e-05}, "second": {"900 K": 5.9e-05}, "third": {"900 K": 5.7e-05}}, "undoped_carriers_of_each_sign_per_cm3": {"900 K": 370000000000000.0}, "fermi_level_above_the_conduction_band_bottom_eV": {"300 K": [-0.01, 0.09, 0.37, null], "600 K": [-0.08, 0.07, 0.35, null], "900 K": [-0.18, 0.02, 0.3, null]}, "conductivity_mass_in_electron_masses": {"300 K": [0.17, 0.18, 0.28, null], "600 K": [0.19, 0.2, 0.29, null], "900 K": [0.22, 0.23, 0.33, null]}, "seebeck_mass_in_electron_masses": {"300 K": [0.16, 0.16, 0.2, null], "600 K": [0.17, 0.17, 0.24, null], "900 K": [0.18, 0.19, 0.29, null]}, "highest_power_factor_over_relaxation_time_1e10_W_per_m_K2_s": {"300 K": 2.4, "600 K": 9.1, "900 K": 19}, "doping_at_that_power_factor_per_cm3": {"300 K": 2e+20, "600 K": 3e+20, "900 K": 4e+20}, "seebeck_coefficient_at_that_power_factor_microvolt_per_K": {"300 K": -38, "600 K": -70, "900 K": -96}, "with_a_coefficient_of_at_least_100_microvolt_per_K": {"highest_power_factor_over_relaxation_time_1e10_W_per_m_K2_s": {"300 K": 1.6, "600 K": 4.2, "900 K": 16}, "doping_at_that_power_factor_per_cm3": {"300 K": 5e+18, "600 K": 2e+19, "900 K": 3e+20}, "seebeck_coefficient_at_that_power_factor_microvolt_per_K": {"300 K": -137, "600 K": -135, "900 K": -100}}, "gap_of_these_bands_eV": 1.8}, "ground_state": {"method": "r²SCAN+rVV10", "program": "dft", "energy_above_hull_meV_per_atom": 12, "magnetic_order": "none"}, "notes_on_the_results": {"notes": ["The bands are r²SCAN's, corrected by a fit to HSE06's own levels at 36 k-points. Near the edges the fit misses a point that is left out of it by about 4 meV, on average.", "The bands have a gap of 1.80 eV, against a gap of 1.51 eV in r²SCAN with spin–orbit coupling.", "Within 0.3 eV of their bottom, the conduction bands have minima at Γ (one valley).", "The undoped values hang on the gap, and the coefficient above all on the assumption that electrons and holes have the same relaxation time. At 900 K they hold only for a perfect crystal, since a real one's defects can outnumber so few carriers. At 900 K the coefficient can be tens of μV/K off, since the sums count no state over 18 kT from the Fermi level. At 300 and 600 K the gap is too wide for the sums to give them.", "A null Seebeck coefficient at one doping is where the Fermi level would lie over 0.5 eV beyond the gap, which wasn't calculated.", "The highest power factor is sought among the dopings of 10¹⁷ to 10²¹ per cm³ that give the coefficient the carriers' own sign, and leave the Fermi level within 0.5 eV of the gap. At 300, 600 and 900 K it is still rising at one of those limits. At 300, 600 and 900 K its coefficient is under 100 μV/K in size, so the carriers' own conduction of heat would leave a poor thermoelectric."]}, "run_times": {"this_property": ["r²SCAN single point, 2 runs (12 atoms): 13 s (3×3×3 k-mesh) and 30 s (96 k-points) on 4 vCPUs (AMD EPYC).", "r²SCAN single point with band energies (12 atoms, 3×3×3 k-mesh, bands at 80 k-points): 18 s on 16 vCPUs (AMD EPYC).", "r²SCAN single point with band energies, 3 runs (12 atoms, 3×3×3 k-mesh): from 15 s (bands at 8 k-points) to 20 s (bands at 19 k-points) on 4 vCPUs (AMD EPYC), summing to 51 s.", "r²SCAN+SOC single point with band energies, 8 runs (12 atoms, 3×3×3 k-mesh): from 18 s (bands at 6 k-points) to 81 s (bands at 81 k-points) on 16 vCPUs (AMD EPYC), summing to 6.2 min.", "Gaussian-process model of a hybrid's correction to the bands, 3 runs: 2 to 3 s each on 4 vCPUs (AMD EPYC), summing to 8 s.", "HSE06+SOC single point with band energies, 3 runs (12 atoms, 12 k-points, light settings): from 1.9 min (bands at 9 k-points) to 2.7 min (bands at 12 k-points) on 32 vCPUs (AMD EPYC), summing to 7.0 min.", "BoltzTraP2, band interpolation and Boltzmann transport (12 atoms, 14 bands, 293 irreducible k-points): 15 s on 4 vCPUs (AMD EPYC).", "BoltzTraP2, band interpolation and search for valleys (12 atoms, 14 bands, 293 irreducible k-points): 10 s on 4 vCPUs (AMD EPYC).", "Together these used 5.6 vCPU-hours."]}}